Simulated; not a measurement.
{"formula": "LaAg2Si2", "space_group": "I4/mmm", "property": "surface energy and work function", "of": {"face": "(1 1 2)", "termination": "Si, with LaAg2 at 0.58 Å beneath it as cut"}, "method": {"name": "r²SCAN on a slab", "program": "dft", "known_error": "In our r²SCAN tests, work functions were 0.2 eV too low on average and up to 0.7 (37 faces of 16 crystals), and five elements' mean surface energies within 21% of measurement; compounds' are untested."}, "notes": ["The surface stress is rough: in our test on one face of a metal, it went from 0.8 to 1.9 N/m with the mesh and the thickness.", "The cut breaks 10.7 Ag–Si (2.62 Å), 10.7 La–Ag (3.42 Å), 10.7 La–Si (3.27 Å) and 5.4 Ag–Ag (3.05 Å) bonds per nm², for the two new faces together.", "The slab is bare and stoichiometric. A learned potential (PET-OMat) chose its cut and starting positions, from which r²SCAN relaxed it. A reconstruction may have been missed, and no other thickness was tried."], "structure": {"cell": {"a": 4.312, "c": 10.634}, "sites": [["La", "2a", 0, 0, 0], ["Ag", "4d", 0, 0.5, 0.25], ["Si", "4e", 0, 0, 0.39]], "relaxed_in": "r²SCAN", "starting_structure": "a measured one from the Crystallography Open Database", "slab": {"atoms": 30, "thickness_A": 15.9, "surface_cell": {"a": 6.1, "b": 6.13, "gamma": 90.0}}}, "values": {"surface_energy_J_per_m2": 1.15, "work_function_eV": 4.02, "tensile_surface_stress_averaged_over_directions_N_per_m": 0.8, "outer_atoms_move_out_from_slab_middle_A": {"Si": 0.01}}, "ground_state": {"method": "r²SCAN", "program": "dft", "energy_above_hull_meV_per_atom": 0, "magnetic_order": "none"}, "run_times": {"this_property": ["The learned potential PET-OMat, first guess at the structure, which DFT may not use (5 atoms): 13 s on 4 vCPUs (AMD EPYC).", "The learned potential PET-OMat, screening and relaxations of candidate slabs, 3 runs (at most 112 atoms): from 28 s (1 face) to 1.8 min (12 faces) on 16 vCPUs, summing to 2.8 min.", "r²SCAN relaxation in a fixed cell, 5 runs (cell with vacuum): from 18 s (15 atoms, 81 k-points, 5 steps) to 59 s (40 atoms, 30 k-points, 5 steps) on 16 vCPUs (AMD EPYC), summing to 3.1 min.", "r²SCAN single point, 6 runs: from 18 s (10 atoms, 1,053 k-points) to 67 s (40 atoms, 63 k-points, cell with vacuum) on 16 vCPUs (AMD EPYC), summing to 4.2 min.", "r²SCAN single point, 4 runs: from 13 s (5 atoms, 13×13×13 k-mesh) to 78 s (5 atoms, 2,025 k-points) on 4 vCPUs (AMD EPYC), summing to 3.0 min.", "Together these used 2.9 vCPU-hours.", "These runs were for 5 cuts of its faces together."]}}